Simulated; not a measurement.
{"formula": "Ba3Sn2N2", "space_group": "P2_1/m", "property": "orbital make-up of the electronic states", "method": {"name": "r²SCAN+rVV10, with Löwdin's projections of the states", "program": "our DFT code", "known_error": "In our tests on 61 crystals, our DFT code and VASP agreed within 0.05 eV on a centre and 1 point on a share nine times in ten, but another choice of orbitals often changes a share by 10 to 60% of itself, and typically moves a centre by 0.1 eV, or by 0.3 for an early metal's d and 0.7 for a metal's p."}, "notes": ["Our DFT code projects the states on free atoms' orbitals, made orthogonal by Löwdin's method, and our own script averages over energy, so counts and shares are approximate.", "A shell's centre is the mean energy of the middle 80% of its filled states, over all its element's atoms, and its marks are the means around their 10% and 90% points. Its count includes its share of the bonds, so a formally empty shell has one too.", "What a shell has below the lowest energy that is counted, as in the 2s bands of N, O and F, is left out, so its count can be short.", "Energies are from the Fermi level, and states are counted down to −12 eV, or −17 for Ba 5p and Sn 5s. A shell may have gaps between its marks, so its centre is a mean and needn't be a level. Weight in a distant band can pull a mark far out, and the centre too.", "Densities of states are of both spins, and are converged to about 5%, except beside narrow peaks and in dips. Those at the Fermi level are averaged over about 0.1 eV, so beside a steep edge they take in its tail.", "The rest of the states lies in shells that aren't named, such as most elements' outer s, or in no orbital, as between the atoms. Most metals' empty p shells aren't projected on, so their neighbours' counts and shares take in part of that weight.", "The empty d shell of Ba is projected on for the shares, and not for the counts.", "The d shell of Ba is wide enough to take in part of the neighbours' states, so its weight at the Fermi level can be too high.", "These states are calculated without spin–orbit coupling, which would split Ba 5p and Sn 5p."], "values": {"filled_shells": {"Ba 5p": {"electrons_per_atom": 5.9, "centre_eV": -13.11, "lower_mark_eV": -14.1, "upper_mark_eV": -12.1}, "Sn 5s": {"electrons_per_atom": 1.5, "centre_eV": -6.69, "lower_mark_eV": -11.0, "upper_mark_eV": -3.5}, "Sn 5p": {"electrons_per_atom": 2.7, "centre_eV": -1.84, "lower_mark_eV": -4.6, "upper_mark_eV": -0.5}, "N 2p": {"electrons_per_atom": 4.5, "centre_eV": -1.88, "lower_mark_eV": -3.5, "upper_mark_eV": -0.9}}, "states_at_the_fermi_level_per_eV_per_atom": 0.18, "mean_states_per_eV_per_atom_in_ranges_from_the_fermi_level": {"−1.5 to 0 eV": 0.63, "−0.3 to 0 eV": 0.23, "0 to 0.3 eV": 0.17, "0 to 1.5 eV": 0.26}, "shares_at_the_fermi_level_percent": {"Sn 5p": 44, "Ba 5d": 33, "N 2p": 16, "Sn 5s": 2, "the rest": 5}, "states_at_the_fermi_level_per_eV_per_atom_of_its_element": {"Ba 5d": 0.14, "Sn 5s": 0.011, "Sn 5p": 0.28, "N 2p": 0.1}}, "structure": {"cell": {"a": 9.908, "b": 4.18, "c": 10.455, "beta": 112.44}, "sites": [["Ba", "2e", 0.02, 0.25, 0.1677], ["Ba", "2e", 0.633, 0.25, 0.8607], ["Ba", "2e", 0.8267, 0.25, 0.4466], ["Sn", "2e", 0.261, 0.25, 0.8468], ["Sn", "2e", 0.4077, 0.25, 0.4372], ["N", "2e", 0.0671, 0.25, 0.6699], ["N", "2e", 0.1774, 0.25, 0.005]], "relaxed_in": "r²SCAN+rVV10", "starting_structure": "a calculated one from the Open Quantum Materials Database"}, "ground_state": {"method": "r²SCAN+rVV10", "program": "our DFT code", "energy_above_hull_meV_per_atom": 72, "magnetic_order": "none"}, "notes_on_the_results": {"notes": ["Within 1.5 eV of the Fermi level the density of states, per eV and atom and averaged over about 0.1 eV, is highest (1.34) at −1.30 eV. It stays above half of that from −1.83 to −1.02 eV, which reaches beyond those 1.5 eV. Within 1.5 eV of the Fermi level it is lowest (0.16) at +0.40 eV."]}, "run_times": {"this_property": ["Our DFT code, r²SCAN+rVV10 single point with density of states, 2 runs (14 atoms, 144 k-points, 784-point k-mesh for the density of states): 74 to 80 s each on 16 vCPUs (Intel Xeon).", "Of these, the runs added for the analysis of the shells (methods run: r²SCAN+rVV10) used 20 vCPU-minutes.", "Of these, the runs added for the analysis of the Fermi level (methods run: r²SCAN+rVV10) used 21 vCPU-minutes.", "A calculation may also rest on runs that weren't added for it."]}}